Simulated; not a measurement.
{"fragment": "MoCl4", "formula": "MoCl4", "covered_by": "Al*, 6 in the cell, or 5.4 a nm²", "face": "Mo(321)", "about": "Part of a network of reactions for the thermal atomic layer deposition of Mo on itself. The slab was cut from the crystal at rev-vdW-DF2's lattice (a = 3.149 Å), and is 8.2 Å thick, with its lowest 45% of atoms held. It has narrow (110) terraces, between close-packed steps. In rev-vdW-DF2's tests of this slab with Cl, CO and an adatom, a finer k-mesh than the energies' moved an energy of adsorption by up to 0.02 eV (0.9%), a wider cell (where the site was the same) by 0.010 eV (0.5%), and more held layers by 0.007 eV (0.4%), where the percentages are of those energies' mean size.", "method": "Plane-wave PAW DFT in our DFT code. rev-vdW-DF2 made the structures and vibrations, from starts that learned potentials proposed, and r²SCAN+rVV10, optB88-vdW and RPBE are single points on those structures. optB88-vdW is close kin to rev-vdW-DF2, so their agreement shows little. RPBE has no dispersion, so it binds large fragments too weakly, to the slab and to each other. A star marks what is adsorbed. Energies are electronic, with no zero-point energy unless they say so. PET-MAD ran with D3 dispersion. The slab is Mo66, with its lowest 30 atoms held, in a cell of 1.11 nm² by 25 Å, with a dipole correction. Its k-mesh is 2×2 shifted for structures and 3×3 for energies, which are extrapolated from a Gaussian smearing of 0.2 eV. Each energy had a search for lower electronic states. rev-vdW-DF2's also tested for a magnet, and the other methods have spin only where it found one. In a bond or a structure the slab's atoms are marked (s) and the layer's (l), and z is from the slab's highest atom under the layer alone. Atoms count as bonded within 1.22 times the sum of their covalent radii plus 0.1 Å, and hollows of different stacking aren't told apart. Wavenumbers are with the slab held still, so by the reduced mass the stretch of a bond to one of its atoms is too low, by up to about half where that atom is much the lighter. The layer is held still too, so the stretch of a heavy atom's bond to one of its light atoms can be several times too low. The layer serves as the surface. Its atoms stay near their places in the lowest arrangement found in which all touch the slab, and none of the slab's moves by over about 1.8 Å. Each energy is taken against that layer alone. Whatever the equation names is added to the whole layer. Whether such a layer would form, or last at a process's temperature, isn't tested here.", "the_layer_alone_in_rev-vdW-DF2": {"copies_by_their_bonds": {"Al to 6 Mo": 6}, "contacts_of_bonding_length_between_copies": {"Al–Al": 6}}, "known_errors": ["Against 9 binding energies of H, O and small molecules on Ru, Rh and Ir, derived from measurements, the mean absolute error was 0.33 eV (29% of the mean size) in rev-vdW-DF2, 0.49 (43%) in r²SCAN+rVV10, 0.33 (29%) in optB88-vdW and 0.29 (25%) in RPBE. In rev-vdW-DF2, all of them were too strong. RPBE's error is mostly that of NH₃ and two alkanes, which it binds too weakly or not at all. In rev-vdW-DF2, 7 differences between them of over 0.2 eV (0.61 on average) were 25% off, and 100% had the right sign. So rev-vdW-DF2 missed our pass mark (0.2 eV and 25%, with differences under 50% off and 85% right in sign). Trends between faces are barely tested. No measured case had a halogen, a precursor or a large ligand, or was on Mo or a compound.", "In all 26 whole reactions that were checked against tabulated enthalpies (of metal halides, carbonyls and RuO₄), all four methods put the way from the gaseous precursor to the film too far uphill, by a mean 1.6 to 1.9 eV a molecule (47% to 57% of the mean size). Their spread doesn't show this error, and how it's shared among the steps is unknown.", "That check is of clean faces. Among spectators only two values were checked, water's binding among O on Ru and CO's barrier to burning among O on Rh (with 0.44 of a layer, against the measured 0.5), and the mean absolute error was 0.18 eV (20% of the mean size) in rev-vdW-DF2, 0.33 (37%) in r²SCAN+rVV10, 0.18 (21%) in optB88-vdW and 0.27 (30%) in RPBE. These are too few for a pass.", "A lower arrangement may exist. A fragment that is no step's reactant has seldom had such a start.", "Of 161 random states and tops on covered faces, a search twice as long from another seed found one lower by over 0.1 eV for 29 (18%), by 1.12 eV at most, and only a higher one for 25. It found one for 1 of the 2 that had none.", "In 14 random cases with no spin in the narrower cells, VASP's r²SCAN+rVV10 gave the saddles' heights over their two ends within 0.008 eV of this program's on average (1.0% of their mean size), and 0.04 eV at worst."], "search": "The learned potential PET-MAD relaxed 112 starts, and then 96 changes to the lowest. The starts brought the free molecule down onto the layer, and as that could bond its centre to the surface, 72 more were docked. Another learned potential relaxed the lowest again, with more starts. DFT relaxed 5 of the proposed structures.", "reaction": "MoCl4(g) → MoCl4*", "its_energy_eV": {"covered": {"rev-vdW-DF2": -4.63, "r²SCAN+rVV10": -4.56, "optB88-vdW": -4.55, "RPBE": -2.69, "range": "1.94 eV, 47% of their mean size (0.08 eV without RPBE)", "signs": "agree"}, "clean": {"rev-vdW-DF2": -5.97, "r²SCAN+rVV10": -6.21, "optB88-vdW": -5.9, "RPBE": -3.86}}, "rise_from_the_clean_face_eV": {"rev-vdW-DF2": 1.34, "r²SCAN+rVV10": 1.65, "optB88-vdW": 1.35, "RPBE": 1.16, "range": "0.49 eV, 36% of their mean size (0.31 eV without RPBE)", "signs": "agree"}, "in_rev-vdW-DF2": {"bonded": "Mo to 2 Al and 3 Mo; Cl to 1 Al (×2); Cl to 1 Mo (×2)", "bonded_on_the_clean_face": "Mo to 4 Mo; Cl to 2 Mo (×3); Cl to 1 Mo", "bonds_to_the_slab_Å": {"Mo1–Mo(s)": [2.52, 3.03, 3.12], "Mo1–Al(l)": [2.89, 3.01], "Cl2–Al(l)": [2.3], "Cl3–Al(l)": [2.3], "Cl4–Mo(s)": [2.46], "Cl5–Mo(s)": [2.46]}, "own_bonds_Å": {"Mo1–Cl2": 2.54, "Mo1–Cl3": 2.51, "Mo1–Cl4": 2.42, "Mo1–Cl5": 2.42}, "bader_charge_e": -1.86, "bader_charges_e": {"Mo1": 0.71, "Cl2": -0.73, "Cl3": -0.72, "Cl4": -0.56, "Cl5": -0.56}, "work_function_eV": {"the_layer_alone": 4.58, "with_it": 4.77}, "structure_Å": "Mo1 0.00 0.00 1.88; Cl2 0.20 -2.30 2.92; Cl3 -2.18 -0.08 3.13; Cl4 2.33 0.02 2.53; Cl5 -0.28 2.34 2.44; Mo(s) -0.53 -0.02 -0.58; Mo(s) 0.53 2.40 0.12; Mo(s) 2.53 0.58 0.14; Al(l) -2.80 -0.65 0.99; Al(l) -0.79 -2.59 0.87"}, "doubts": ["Some of these results are doubtful; see the notes after them."], "notes_on_the_results": {"doubts": ["On PET-MAD 49 of 112 starts of MoCl4* broke up, so it may split as it lands. Its state is only the lowest that stayed whole.", "In rev-vdW-DF2 1 of 5 starts of MoCl4* on the clean face didn't stay as they were. The lowest of those became MoCl2* + 2 Cl*, 1.58 eV below the given state, which may be short-lived.", "On PET-MAD 82 of 112 starts of MoCl4* on the clean face broke up, so it may split as it lands. Its state is only the lowest that stayed whole."]}, "run_times": ["a search for a fragment's layers with the learned potential PET-MAD (90 atoms): 1,869 s on 16 vCPUs (AMD EPYC).", "anneals by molecular dynamics, and relaxations with a learned potential, and not DFT (72 atoms): 137 s on one shared H100.", "relaxations with a learned potential, and not DFT, 2 runs (72 to 77 atoms): 1 to 32 s each on one shared H100.", "rev-vdW-DF2 relaxation of a slab in our DFT code, 7 runs (72 to 77 atoms): 75 to 478 s each on 16 vCPUs (AMD EPYC, Intel Xeon).", "rev-vdW-DF2 single point on a slab in our DFT code, with a search for lower electronic states, 3 runs (72 to 77 atoms): 49 to 532 s each on 16 vCPUs (AMD EPYC, Intel Xeon).", "a search for a fragment's poses with the learned potential PET-MAD (77 atoms): 993 s on 16 vCPUs (AMD EPYC).", "r²SCAN+rVV10 single point on a slab in our DFT code, with a search for lower electronic states, 2 runs (72 to 77 atoms): 114 to 180 s each on 16 vCPUs (AMD EPYC).", "optB88-vdW single point on a slab in our DFT code, with a search for lower electronic states, 2 runs (72 to 77 atoms): 66 to 194 s each on 16 vCPUs (AMD EPYC, Intel Xeon).", "RPBE single point on a slab in our DFT code, with a search for lower electronic states, 2 runs (72 to 77 atoms): 54 to 58 s each on 16 vCPUs (AMD EPYC, Intel Xeon).", "rev-vdW-DF2 force constants of an adsorbate by finite differences in our DFT code (77 atoms): 475 s on 16 vCPUs (AMD EPYC)."]}